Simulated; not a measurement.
{"formula": "Sc3NiIr", "space_group": "Pmmn", "property": "orbital make-up of the electronic states", "method": {"name": "r²SCAN, with Löwdin's projections of the states", "program": "our DFT code", "known_error": "In our tests on 61 crystals, our DFT code and VASP agreed within 0.05 eV on a centre and 1 point on a share nine times in ten, but another choice of orbitals often changes a share by 10 to 60% of itself, and typically moves a centre by 0.1 eV, or by 0.3 for an early metal's d and 0.7 for a metal's p."}, "notes": ["Our DFT code projects the states on free atoms' orbitals, made orthogonal by Löwdin's method, and our own script averages over energy, so counts and shares are approximate.", "A shell's centre is the mean energy of the middle 80% of its filled states, over all its element's atoms, and its marks are the means around their 10% and 90% points. Its count includes its share of the bonds, so a formally empty shell has one too.", "Energies are from the Fermi level, and states are counted down to −12 eV, or −17 for Sc 3d. A shell may have gaps between its marks, so its centre is a mean and needn't be a level. Weight in a distant band can pull a mark far out, and the centre too.", "Densities of states are of both spins, and are converged to about 5%, except beside narrow peaks and in dips. Those at the Fermi level are averaged over about 0.1 eV, so beside a steep edge they take in its tail.", "The rest of the states lies in shells that aren't named, such as most elements' outer s, or in no orbital, as between the atoms. Most metals' empty p shells aren't projected on, so their neighbours' counts and shares take in part of that weight.", "The d shell of Sc is wide enough to take in part of the neighbours' states, so its weight in the filled states and at the Fermi level can be too high.", "These states are calculated without spin–orbit coupling, which would split Ir 5d."], "structure": {"origin_choice": 2, "cell": {"a": 4.281, "b": 7.735, "c": 5.56}, "sites": [["Sc", "2a", 0.25, 0.25, 0.2492], ["Sc", "4e", 0.25, 0.0463, 0.7443], ["Ni", "2b", 0.25, 0.75, 0.0174], ["Ir", "2b", 0.25, 0.75, 0.4584]], "relaxed_in": "r²SCAN", "starting_structure": "a calculated one from the Alexandria database"}, "values": {"filled_shells": {"Sc 3d": {"electrons_per_atom": 1.8, "centre_eV": -1.99, "lower_mark_eV": -3.9, "upper_mark_eV": -0.2}, "Ni 3d": {"electrons_per_atom": 8.8, "centre_eV": -2.11, "lower_mark_eV": -3.3, "upper_mark_eV": -1.4}, "Ir 5d": {"electrons_per_atom": 8.1, "centre_eV": -3.07, "lower_mark_eV": -3.9, "upper_mark_eV": -1.6}}, "states_at_the_fermi_level_per_eV_per_atom": 0.95, "mean_states_per_eV_per_atom_in_ranges_from_the_fermi_level": {"−1.5 to 0 eV": 0.67, "−0.3 to 0 eV": 0.89, "0 to 0.3 eV": 0.81, "0 to 1.5 eV": 1.08}, "shares_at_the_fermi_level_percent": {"Sc 3d": 62, "Ni 3d": 7, "Ir 5d": 5, "the rest": 26}, "states_at_the_fermi_level_per_eV_per_atom_of_its_element": {"Sc 3d": 0.99, "Ni 3d": 0.31, "Ir 5d": 0.24}}, "ground_state": {"method": "r²SCAN", "program": "our DFT code", "energy_above_hull_meV_per_atom": 82, "magnetic_order": "none"}, "notes_on_the_results": {"notes": ["Within 1.5 eV of the Fermi level the density of states, per eV and atom and averaged over about 0.1 eV, is highest (1.79) at +1.20 eV. Within 1.5 eV of the Fermi level it is lowest (0.45) at −0.70 eV."]}, "run_times": {"this_property": ["Our DFT code, r²SCAN single point with density of states (10 atoms, 280 k-points, 1,620-point k-mesh for the density of states): 60 s on 16 vCPUs (Intel Xeon)."]}}